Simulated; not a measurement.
{"formula": "Ge3Ir2S3", "space_group": "R-3", "property": "point defect", "of": {"defect": "S vacancy", "site": ["S", "18f", 0.0251, 0.1881, 0.8348]}, "method": {"name": "HSE06 supercell at one k-point, with the atoms held where r²SCAN left them after a search in PBEsol, and corrected for its size", "program": "VASP 6.6.1, with our DFT code for the band gap and the permittivities, our DFT code for the step to the valence-band top, and pydefect 0.10.1 for the correction", "known_error": "Seven anion vacancies' levels were 0.5 eV from measured ones on average. Any check of this hybrid's levels against measurement, here or in the notes, used r²SCAN's step from the supercell's highest filled level to the valence-band top. None was repeated with the hybrid's own step, which is used here. That step is calculated in our DFT code, and is taken to be the same in VASP."}, "notes": ["Each charge's spin was chosen at a k-point that splits degenerate levels, and in PBEsol unless another came close there, so a higher one may be the true one.", "The remaining notes are on the crystal's structure and ground state.", "The gap in r²SCAN is typically 20 to 30% too narrow, by our tests."], "caution": "Some of these results are doubtful; see the notes after them.", "values": {"host_band_gap_eV": 1.59, "stable_charges": [0, -1], "further_charges_may_be_stable": true, "transition_levels": [{"charges": "0/-1", "above_valence_band_eV": null, "below_conduction_band_eV": null}]}, "structure": {"cell": {"a": 11.768, "c": 14.482}, "sites": [["Ge", "18f", 0.0168, 0.1781, 0.3399], ["Ge", "18f", 0.0588, 0.6, 0.6027], ["Ir", "6c", 0, 0, 0.2482], ["Ir", "18f", 0.0004, 0.4987, 0.7528], ["S", "18f", 0.0251, 0.1881, 0.8348], ["S", "18f", 0.0508, 0.596, 0.0958]], "relaxed_in": "r²SCAN", "starting_structure": "a calculated one from the Open Quantum Materials Database"}, "ground_state": {"method": "r²SCAN", "program": "our DFT code", "energy_above_hull_meV_per_atom": 0, "magnetic_order": "none"}, "notes_on_the_results": {"notes": ["Charges from +2 to −4 were calculated, in a supercell of 64 atoms whose images lie 11.8 Å apart. There, at one mean-value k-point, away from Γ, VASP relaxed 24 defect structures with PBEsol, and then, with r²SCAN, the best at each charge that the defect held. A relaxation stops, often at its first step in the second functional, once it is predicted to gain under 4 meV more in the first or 8 meV in the second, and that gain is counted. One that runs out of steps may have up to 50 meV left. The size correction (after Kumagai and Oba) uses a static permittivity of 16.6 to 17.0 by axis. Of two sites it is on the one that is lowest at a charge of 0, by 0.23 eV in PBEsol. Its other charges were started only there, and on another site its levels may differ.", "VASP then ran HSE06 on seven of the defect's structures and on the perfect cell, with the atoms held. Those are the states that were stable in r²SCAN or might become so, and the hybrid hasn't tested any other charge. The valence-band top is the perfect cell's highest level, moved by HSE06's own step from its k-point to the true top, and the gap of 1.6 eV is HSE06's by our DFT code. These values leave out spin–orbit coupling, which hardly changes the ground state's gap. The step from the perfect cell's highest filled level to the valence-band top is 0.73 eV, by two HSE06 runs in our DFT code on r²SCAN's structures: the perfect supercell at its one k-point, and the crystal's own cell on a k-mesh. Having only one k-point shifts that level, usually downwards through the exact exchange, and counting the step from it cancels that error.", "A carrier is widely spread in the hybrid. In so small a cell its exchange with itself and the size correction then make its level too deep, so that isn't settled.", "A charge of −2 or −3 isn't counted, since its last carriers may belong to the host, and stay near the defect only in so small a cell. But it may be a real state of the defect.", "As the Fermi level rises through the gap, the defect's charge seems to go from 0 to −1, then −2, then −3. (0/−1) isn't settled, and came out 1.14 eV above the valence-band top and 0.45 eV below the conduction-band bottom. (−1/−2) isn't settled, and came out 1.33 eV above the valence-band top and 0.26 eV below the conduction-band bottom. No positive state was found to be stable in the gap (though the crossing (+1/0) lies only 0.06 eV inside the valence band).", "At a charge of 0, its 2 nearest Ge (at first 2.37 to 2.57 Å away) move by up to 0.3 Å outwards and 0.4 Å inwards, and its 2 nearest Ir (at first 2.40 to 2.43 Å away) move by under 0.05 Å on average. At a charge of −1, with one unpaired electron and 58% of the atoms' spin on four Ir and one Ge, its 2 nearest Ge (at first 2.37 to 2.57 Å away) move by up to 0.2 Å outwards and 0.4 Å inwards, and its 2 nearest Ir (at first 2.40 to 2.43 Å away) move by under 0.05 Å on average. At a charge of −2, with two unpaired electrons and 61% of the atoms' spin on four Ir and two Ge, its 2 nearest Ge (at first 2.37 to 2.57 Å away) move by up to 0.4 Å inwards, and its 2 nearest Ir (at first 2.40 to 2.43 Å away) move about 0.05 Å outwards. At a charge of −3, with one unpaired electron and 47% of the atoms' spin on two Ir and one Ge, its 2 nearest Ge (at first 2.37 to 2.57 Å away) move by 0.2 to 0.4 Å inwards, and its 2 nearest Ir (at first 2.40 to 2.43 Å away) move about 0.05 Å outwards.", "At a charge of −3 a carrier has a wide orbital, which in so small a cell gains up to 0.11 eV too much by exchange with itself, so it may be bound that much less.", "This method has missed carriers that trap themselves on low-spin Co in its oxides, so it may miss one on Ir here, and a level near a band edge may in truth be deeper. That near the conduction-band bottom, and at so high a charge, (−1/−2) and (−2/−3) may not lie in the gap at all, given the error of the correction for the cell's size.", "Separate calculations, on this crystal or similar ones, suggest that, at a charge of −3 or −4, the vacancy may have a lower structure than this search found, in which an atom of another element has left its own site for the empty one. So the values that this is estimated to change most aren't given, and others may be off by some tenths of an eV. The other values and notes are for the structures that were found, which may persist behind a barrier that wasn't calculated."]}, "run_times": {"this_property": ["Our DFT code, HSE06 single point with band energies (32 atoms, 32 k-points, bands at 1 k-point): 3.4 min on 32 vCPUs (AMD EPYC).", "Our DFT code, r²SCAN single point with band energies (32 atoms, 32 k-points, bands at 4 k-points): 11 s on 16 vCPUs (AMD EPYC).", "Our DFT code, r²SCAN DFPT Γ-point phonons, permittivity and Born charges with their ground state (32 atoms, 54 k-points, further k-points of its own for the field's response): 12 s on one H100 GPU.", "pydefect, finite-size charge corrections, 35 runs: 2 to 3 s each on 4 vCPUs, summing to 82 s.", "Our DFT code, HSE06 single point of the perfect supercell for the step to the valence-band top (64 atoms, 1 k-point): 36 s on 16 vCPUs (Intel Xeon).", "Our DFT code, HSE06 single point with band edges for the step to the valence-band top (32 atoms, 27 k-points): 57 s on 16 vCPUs (Intel Xeon).", "Its runs, timed or not, include those on the perfect crystal, and the semilocal search for the defect's structures."]}}